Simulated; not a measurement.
{"formula": "LaYO2Se", "space_group": "P2_1/m", "property": "electric field gradients and quadrupole couplings", "method": {"name": "r²SCAN", "program": "dft", "known_error": "In our tests on 74 crystals, 83 quadrupole couplings of various elements lay typically 10% from the measured ones, and within 25% four times in five, though small ones can be far off."}, "notes": ["The gradients are for atoms at rest. Vzz is the tensor's principal value of largest size. A coupling is the size of eQVzz/h, for the isotope's tabulated quadrupole moment Q (Stone, IAEA, INDC(NDS)-0833, 2021). A site's number counts its element's sites in the structure's order.", "The remaining notes are on the crystal's structure and ground state.", "The gap in r²SCAN is typically 20 to 30% too narrow, by our tests."], "caution": "Some of these results are doubtful; see the notes after them.", "values": {"sites": {"La": {"Vzz_1e21_V_per_m2": 5.9, "asymmetry": 0.15, "Vzz_axis": "at 61° to its shortest bond (to O)", "isotope": "139La", "quadrupole_coupling_size_MHz": 29.4, "highest_NQR_line_MHz": 6.29}, "Y": {"Vzz_1e21_V_per_m2": 5.32, "asymmetry": 0.94}, "O1": {"Vzz_1e21_V_per_m2": 0.89, "asymmetry": 0.09, "isotope": "17O", "quadrupole_coupling_size_MHz": 0.554, "highest_NQR_line_MHz": 0.166}, "O2": {"Vzz_1e21_V_per_m2": 1.13, "asymmetry": 0.9, "isotope": "17O", "quadrupole_coupling_size_MHz": 0.701, "highest_NQR_line_MHz": 0.189}, "Se": {"Vzz_1e21_V_per_m2": 3.99, "asymmetry": 0.86}}}, "structure": {"cell": {"a": 6.674, "b": 4.107, "c": 7.815, "beta": 108.38}, "sites": [["La", "2e", 0.1919, 0.25, 0.4282], ["Y", "2e", 0.1709, 0.25, 0.9204], ["O", "2e", 0.9855, 0.25, 0.6299], ["O", "2e", 0.9853, 0.25, 0.1117], ["Se", "2e", 0.549, 0.25, 0.2466]], "relaxed_in": "r²SCAN", "starting_structure": "a calculated one from the Alexandria database"}, "ground_state": {"method": "r²SCAN", "program": "dft", "energy_above_hull_meV_per_atom": 16, "magnetic_order": "none"}, "notes_on_the_results": {"notes": ["Where the asymmetry is near 1, Vzz's sign and axis say little."]}, "run_times": {"this_property": ["r²SCAN single point with electric field gradients (10 atoms, 200 k-points): 14 s on 4 vCPUs (AMD EPYC)."]}}